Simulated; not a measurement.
{"formula": "BaSr3Ti4O12", "space_group": "I4mm", "property": "spontaneous polarisation and its reversal", "method": {"name": "r²SCAN, by the Berry phase along a path from a relaxed non-polar structure, at 0 K", "program": "The DFT code, with our own scripts for that structure, the path, the branch and the barrier", "known_error": "In our tests on 22 ferroelectric phases, the polarisation at 0 K was typically 28% from the one measured at finite temperature and usually too high, by half or more in all five with barriers under 5 meV per atom. At worst it was 6.6 times the measured one in SrBi₂Ta₂O₉ and 3.5 times in Sn₂P₂S₆, or 1.9 and 2.3 times other published values, which we took up only after seeing those misses. No measurement tests the barrier or the field."}, "notes": ["The polarisation is the change from the reference, a non-polar structure halfway to the reversed crystal, on the one branch that the Berry phase follows over 5 points of a path from there to the crystal, which are interpolated and not relaxed. It is the charge that this route carries, and one that moves other atoms, or turns whole molecules, can give another size or the opposite sign.", "The reference was relaxed with its symmetry held, and is given with its own axes, origin and order of sites.", "The shifts of the crystal's sites run from the reference to the crystal, and are measured from the mean of the O atoms.", "The reference is the top of the path. Another route could be easier.", "The ideal field comes from the path's steepest slope of the energy against the polarisation, with the whole crystal turning over at once. Real crystals switch at far lower fields, by moving the walls between domains, if they don't break down first.", "Of five far references that were found, DFT was given only the one that a learned potential, PET-OMat, chose after relaxing each itself. No value here is the potential's.", "The remaining notes are on the crystal's structure and ground state.", "The gap in r²SCAN is typically 20 to 30% too narrow, by our tests."], "caution": "Some of these results are doubtful; see the notes after them.", "values": {"spontaneous_polarisation_μC_per_cm2": 26.4, "switching_barrier_upper_bound_meV_per_atom": 0.8, "polar_well_depth_upper_bound_meV_per_atom": 0.8, "ideal_switching_field_upper_bound_MV_per_cm": 0.6, "its_components_along_the_axes_μC_per_cm2": {"c": -26.4}, "quanta_between_branches_μC_per_cm2": {"c": 52.1}, "shifts_along_the_polarisation_Å": {"Ba": 0.06, "Sr1": 0.1, "Sr2": 0.09, "Ti": 0.11, "O1": -0.01, "O2": 0.01, "O3": 0.0}, "reference_band_gap_eV": 2.23, "reference_energy_above_the_crystal_meV_per_atom": 0.8, "reference_structure": {"space_group": "Im-3m", "cell": {"a": 7.858}, "sites": [["Ba", "2a", 0, 0, 0], ["Sr", "6b", 0, 0.5, 0.5], ["Ti", "8c", 0.25, 0.25, 0.25], ["O", "24h", 0, 0.252, 0.252]]}}, "structure": {"cell": {"a": 7.844, "c": 7.927}, "sites": [["Ba", "2a", 0, 0, 0.0004], ["Sr", "2a", 0, 0, 0.4955], ["Sr", "4b", 0, 0.5, 0.4962], ["Ti", "8c", 0.2497, 0.2497, 0.744], ["O", "8c", 0.2472, 0.2472, 0.5089], ["O", "8d", 0.2512, 0, 0.2589], ["O", "8d", 0.2527, 0, 0.7565]], "relaxed_in": "r²SCAN", "starting_structure": "an ordered model of a disordered alloy, made by putting other elements into a structure from the Materials Project or the Crystallography Open Database and relaxing it with the learned potential PET-OMat"}, "ground_state": {"method": "r²SCAN", "program": "dft", "energy_above_hull_meV_per_atom": 5, "magnetic_order": "none"}, "notes_on_the_results": {"notes": ["So low a barrier is near the least that the calculation resolves, and heat or zero-point motion may leave the real crystal non-polar.", "The path has a gap at every point that was calculated.", "The search went on to far references, which take a large shear, or a shift of over 1.2 Å for some atom or 0.56 Å as a root mean square. Their paths' values are printed only for comparison, since a real crystal may well not switch by so long a route.", "A far one, in space group I4/mmm, lies 534 meV per atom above the crystal. Its unrelaxed path's barrier is 534 meV per atom, and it carries 25.6 μC/cm²."]}, "run_times": {"this_property": ["r²SCAN relaxation, 2 runs (20 atoms, 32 k-points): 19 s (8 steps) and 19 s (7 steps) on 4 vCPUs (AMD EPYC).", "r²SCAN relaxation, 2 runs (20 atoms, 2 steps): 6 s (4×4×4 k-mesh) and 11 s (192 k-points) on 16 vCPUs (AMD EPYC).", "r²SCAN single point with band energies, 2 runs (20 atoms, 32 k-points): 10 s (bands at 8 k-points) and 15 s (bands at 35 k-points) on 4 vCPUs (AMD EPYC).", "r²SCAN single point with band energies, 2 runs (20 atoms, 5×5×5 k-mesh): 7 s (bands at 27 k-points) and 9 s (bands at 60 k-points) on 16 vCPUs (AMD EPYC).", "r²SCAN single point with Berry-phase polarisation, 15 runs (20 atoms): from 47 s (5×5×5 k-mesh) to 93 s (6×6×6 k-mesh) on 4 vCPUs (AMD EPYC), summing to 19 min.", "The learned potential PET-OMat, screening of polarisation-switching paths (20 atoms, 5 paths): 30 s on 4 vCPUs (Intel Xeon).", "r²SCAN single point (20 atoms, 144 k-points): 15 s on 4 vCPUs (AMD EPYC).", "Together these used 91 vCPU-minutes."]}}